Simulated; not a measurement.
{"material": "amorphous Si₁O₁.₇₁N₀.₁₉ on GaN", "family": "amorphous insulators on GaN and silicon carbide", "design": {"channel": "GaN", "host": "Si", "guest": "Si", "share": 0.1, "nitrogen": 0.1}, "what": "one cell of amorphous Si₁O₁.₇₁N₀.₁₉", "formula": "N8O70Si41", "method": "Quenched from the melt with the learned potential PET-MAD, which also gave the vibrations, and relaxed with its cell in r²SCAN (our DFT code). The gap with vibrations is from one snapshot, so its difference from the gap at rest is noisy. A gap is at Γ. It passes over one filled level for every 20 anions, and up to as many empty ones that are spread over fewer than ten atoms. The optical permittivity is from r²SCAN in VASP.", "check_against_measurements": {"summary": "Barriers for holes were compared with 18 photoemission values from three groups, mostly of simple oxides on GaN. A change of insulator within one group's values was 0.63 eV off, against 1.03 eV for predicting no change, but among the metal oxides alone it was hardly better than predicting no change. Barriers for electrons failed the same check (1.6 eV off, no better than no change), and oxynitrides, the interface's own dipole and the other properties are unchecked.", "properties": {"barrier for holes": {"bar": "missed, with an error in a change of 0.63 eV, where 0.5 was allowed and predicting no change gives 1.03", "least_change_taken_as_resolved": "0.65 eV"}}, "failed": {"barrier for electrons": "an error in a change of 1.63 eV, against a bar of 0.50 and 1.60 for predicting no change"}}, "known_limit": "Against 12 measured cases on GaN and SiC, ten of this method's conduction edges were within about 0.8 eV, as often high as low. MgO's was about 3 eV too low, and that of an oxide of Al and Ti 1.5 eV too high. So a change in the barrier for electrons between insulators was no better than predicting none.", "caveats": ["By our own rule, a cell is partly crystallised if its cations' strongest Bragg peak is over half a perfect crystal's. Glassy ones have 0.15 to 0.4 of it, and some lie between.", "The hybrid's gaps of these glasses can miss those of real films by about 2 eV either way. Silica's is 9.9 eV against a measured 8.9 (Afanas'ev and Stesmans, 2000), and MgO's barriers on GaN are 2.3 eV for holes and 0.1 for electrons, against a measured 1.2 and 2.8 (Supardan and colleagues, 2019)."], "quench_ps": 13.8, "partly_crystallised": false, "density_g_cm3": 2.231, "optical_permittivity_zz": 2.255, "gap_ev": {"r2scan": 5.714, "hse06": 6.745, "dielectric_dependent_pbe0": 9.429, "dielectric_dependent_pbe0_with_vibrations": 9.157}, "cations": {"Si": {"anions_around": 3.976, "median_bond_angstrom": 1.628}}, "largest_force_left_ev_angstrom": 0.034, "structure_from_learned_potential": {"lattice_angstrom": [[12.097, 0.0, 0.0], [0.0, 12.097, 0.0], [0.0, 0.0, 12.097]], "sites_fractional": [["O", 0.6749, 0.0453, 0.237], ["Si", 0.7939, 0.0943, 0.2701], ["Si", 0.9079, 0.1083, 0.4824], ["Si", 0.862, 0.9504, 0.1027], ["O", 0.9224, 0.6614, 0.044], ["O", 0.8135, 0.4862, 0.4226], ["O", 0.9162, 0.5598, 0.2278], ["O", 0.5955, 0.9005, 0.0328], ["O", 0.7971, 0.2465, 0.9632], ["Si", 0.9232, 0.4844, 0.3412], ["O", 0.6231, 0.3842, 0.9825], ["Si", 0.7271, 0.4257, 0.5128], ["O", 0.8153, 0.4363, 0.8778], ["N", 0.6268, 0.3264, 0.464], ["Si", 0.5767, 0.1145, 0.1745], ["Si", 0.5957, 0.8477, 0.4557], ["O", 0.4705, 0.0392, 0.1445], ["Si", 0.1132, 0.6344, 0.6507], ["N", 0.9294, 0.357, 0.279], ["Si", 0.463, 0.9594, 0.6552], ["O", 0.1457, 0.0158, 0.2724], ["O", 0.8184, 0.3804, 0.6049], ["O", 0.1992, 0.092, 0.4852], ["O", 0.4, 0.9331, 0.9585], ["O", 0.7991, 0.1241, 0.4017], ["O", 0.4823, 0.4153, 0.3161], ["Si", 0.5285, 0.2808, 0.5637], ["O", 0.1623, 0.6744, 0.532], ["Si", 0.2022, 0.4945, 0.1424], ["N", 0.4561, 0.3909, 0.6242], ["O", 0.2984, 0.5033, 0.2333], ["O", 0.5301, 0.9253, 0.547], ["Si", 0.2961, 0.4434, 0.9135], ["O", 0.4881, 0.496, 0.1207], ["O", 0.3949, 0.7253, 0.8825], ["O", 0.2359, 0.3119, 0.6708], ["O", 0.7248, 0.8768, 0.4854], ["O", 0.0495, 0.1876, 0.1895], ["Si", 0.7948, 0.9299, 0.5842], ["Si", 0.9354, 0.3204, 0.6262], ["O", 0.9197, 0.7362, 0.8454], ["O", 0.7485, 0.761, 0.9705], ["O", 0.9157, 0.1931, 0.5879], ["Si", 0.1203, 0.3998, 0.4531], ["Si", 0.3353, 0.1021, 0.502], ["O", 0.1069, 0.5895, 0.1436], ["Si", 0.6445, 0.0998, 0.7193], ["Si", 0.5126, 0.5209, 0.6066], ["Si", 0.981, 0.5649, 0.1072], ["O", 0.6228, 0.1539, 0.0529], ["O", 0.4974, 0.6079, 0.7085], ["O", 0.6955, 0.3806, 0.2659], ["O", 0.2278, 0.8608, 0.6191], ["Si", 0.3664, 0.8537, 0.8571], ["O", 0.7997, 0.2062, 0.1944], ["O", 0.0049, 0.1205, 0.392], ["Si", 0.8081, 0.3367, 0.2096], ["Si", 0.4572, 0.6744, 0.4364], ["O", 0.569, 0.7201, 0.4963], ["O", 0.2551, 0.5063, 0.022], ["O", 0.3647, 0.0395, 0.6155], ["O", 0.3515, 0.0248, 0.3883], ["Si", 0.7532, 0.3702, 0.9802], ["Si", 0.2331, 0.7874, 0.5071], ["O", 0.6934, 0.1211, 0.841], ["Si", 0.0596, 0.3083, 0.2431], ["Si", 0.5854, 0.3305, 0.3253], ["N", 0.5553, 0.8526, 0.3268], ["O", 0.2471, 0.4182, 0.4931], ["O", 0.524, 0.5604, 0.9177], ["O", 0.9995, 0.472, 0.9865], ["O", 0.3325, 0.5295, 0.8189], ["O", 0.0427, 0.5017, 0.4046], ["Si", 0.2168, 0.9969, 0.3851], ["O", 0.9061, 0.9855, 0.5329], ["Si", 0.434, 0.5168, 0.2423], ["Si", 0.9416, 0.78, 0.7219], ["N", 0.4626, 0.6436, 0.297], ["O", 0.1374, 0.5072, 0.6794], ["O", 0.5503, 0.2181, 0.2582], ["O", 0.3544, 0.7542, 0.4687], ["O", 0.8048, 0.0361, 0.0156], ["Si", 0.6793, 0.8061, 0.077], ["O", 0.5368, 0.0283, 0.7418], ["Si", 0.1445, 0.3864, 0.7361], ["Si", 0.4387, 0.6119, 0.8282], ["O", 0.603, 0.2093, 0.6509], ["Si", 0.9465, 0.4211, 0.8767], ["N", 0.9981, 0.3591, 0.7611], ["Si", 0.5152, 0.7622, 0.2341], ["O", 0.131, 0.3093, 0.3562], ["O", 0.4214, 0.8623, 0.7354], ["O", 0.8327, 0.8341, 0.67], ["O", 0.7328, 0.0305, 0.6475], ["Si", 0.1692, 0.837, 0.7364], ["O", 0.7745, 0.8627, 0.1529], ["O", 0.6461, 0.5093, 0.5804], ["Si", 0.5103, 0.4545, 0.997], ["O", 0.236, 0.8847, 0.8398], ["O", 0.8107, 0.4084, 0.0947], ["O", 0.1838, 0.8701, 0.4143], ["O", 0.1896, 0.3795, 0.8629], ["Si", 0.8825, 0.7627, 0.9692], ["O", 0.4387, 0.5596, 0.5024], ["O", 0.9825, 0.6697, 0.6536], ["Si", 0.4686, 0.9245, 0.0732], ["O", 0.6129, 0.7158, 0.1476], ["O", 0.4262, 0.8211, 0.147], ["Si", 0.7255, 0.1321, 0.9697], ["O", 0.4075, 0.3774, 0.9521], ["O", 0.0399, 0.8721, 0.729], ["O", 0.9394, 0.8745, 0.0213], ["Si", 0.3286, 0.3437, 0.5742], ["O", 0.1714, 0.7025, 0.75], ["O", 0.0431, 0.3559, 0.5551], ["Si", 0.0281, 0.0785, 0.2656], ["N", 0.3975, 0.2302, 0.5149], ["O", 0.1296, 0.3819, 0.1558], ["N", 0.9078, 0.018, 0.2199]]}, "structure_after_r2scan": {"lattice_angstrom": [[11.962, 0.206, 0.047], [0.206, 12.547, -0.313], [0.047, -0.313, 11.831]], "sites_fractional": [["O", 0.6745, 0.0517, 0.2414], ["Si", 0.795, 0.0971, 0.2725], ["Si", 0.912, 0.1064, 0.4857], ["Si", 0.861, 0.9473, 0.101], ["O", 0.9294, 0.6683, 0.0522], ["O", 0.812, 0.4773, 0.4246], ["O", 0.9003, 0.5546, 0.2299], ["O", 0.5929, 0.8972, 0.0406], ["O", 0.7941, 0.2329, 0.9662], ["Si", 0.9201, 0.4788, 0.3385], ["O", 0.6159, 0.3727, 0.9716], ["Si", 0.7271, 0.4184, 0.5126], ["O", 0.8105, 0.4148, 0.8748], ["N", 0.6281, 0.3219, 0.4643], ["Si", 0.5725, 0.1145, 0.1788], ["Si", 0.6045, 0.8392, 0.4568], ["O", 0.4675, 0.0389, 0.1572], ["Si", 0.1126, 0.6418, 0.6346], ["N", 0.9325, 0.3553, 0.2694], ["Si", 0.4627, 0.9617, 0.6578], ["O", 0.1503, 0.0132, 0.2673], ["O", 0.8179, 0.3725, 0.6034], ["O", 0.2016, 0.0951, 0.4835], ["O", 0.395, 0.9379, 0.9711], ["O", 0.7999, 0.1251, 0.4084], ["O", 0.4824, 0.4205, 0.3217], ["Si", 0.5304, 0.2809, 0.5653], ["O", 0.1681, 0.6833, 0.5191], ["Si", 0.199, 0.4886, 0.1507], ["N", 0.4549, 0.3954, 0.6184], ["O", 0.2957, 0.4999, 0.2437], ["O", 0.5388, 0.9155, 0.5554], ["Si", 0.2911, 0.4648, 0.9111], ["O", 0.4849, 0.4866, 0.1213], ["O", 0.4152, 0.7373, 0.8881], ["O", 0.2351, 0.3246, 0.6685], ["O", 0.7353, 0.8702, 0.4806], ["O", 0.054, 0.1813, 0.1829], ["Si", 0.7995, 0.933, 0.5801], ["Si", 0.9386, 0.3173, 0.6233], ["O", 0.9186, 0.7263, 0.8401], ["O", 0.7501, 0.7578, 0.9708], ["O", 0.9242, 0.1908, 0.5949], ["Si", 0.1208, 0.3949, 0.4466], ["Si", 0.339, 0.1036, 0.4999], ["O", 0.0973, 0.5769, 0.1633], ["Si", 0.6406, 0.1027, 0.7159], ["Si", 0.5114, 0.5197, 0.6063], ["Si", 0.9735, 0.5668, 0.1132], ["O", 0.6164, 0.1466, 0.0538], ["O", 0.4997, 0.6061, 0.7128], ["O", 0.6927, 0.3755, 0.266], ["O", 0.221, 0.8629, 0.6261], ["Si", 0.3691, 0.8573, 0.8656], ["O", 0.8006, 0.2028, 0.1981], ["O", 0.0068, 0.1224, 0.3909], ["Si", 0.8073, 0.3297, 0.207], ["Si", 0.4645, 0.6758, 0.4403], ["O", 0.5808, 0.7165, 0.4954], ["O", 0.2534, 0.515, 0.0321], ["O", 0.3649, 0.0372, 0.6097], ["O", 0.3578, 0.0264, 0.3814], ["Si", 0.7476, 0.3539, 0.9762], ["Si", 0.2371, 0.7941, 0.5068], ["O", 0.6951, 0.1141, 0.8385], ["Si", 0.0643, 0.3027, 0.2314], ["Si", 0.5824, 0.3312, 0.326], ["N", 0.5585, 0.8454, 0.3287], ["O", 0.2487, 0.4139, 0.4859], ["O", 0.526, 0.5585, 0.9235], ["O", 0.9856, 0.4774, 0.992], ["O", 0.3282, 0.5548, 0.8285], ["O", 0.0414, 0.4946, 0.4019], ["Si", 0.2231, 0.998, 0.3817], ["O", 0.9115, 0.9869, 0.5305], ["Si", 0.4323, 0.5162, 0.2465], ["Si", 0.9391, 0.7839, 0.7227], ["N", 0.4628, 0.6431, 0.2958], ["O", 0.1272, 0.5163, 0.6599], ["O", 0.5429, 0.2219, 0.2592], ["O", 0.3642, 0.7603, 0.4796], ["O", 0.8016, 0.0287, 0.0143], ["Si", 0.6796, 0.8058, 0.0811], ["O", 0.5312, 0.0398, 0.7413], ["Si", 0.1396, 0.4054, 0.7257], ["Si", 0.4442, 0.6188, 0.8367], ["O", 0.6022, 0.2132, 0.6558], ["Si", 0.9427, 0.4223, 0.877], ["N", 0.9997, 0.368, 0.755], ["Si", 0.514, 0.7583, 0.2347], ["O", 0.136, 0.3046, 0.3463], ["O", 0.4202, 0.8753, 0.7422], ["O", 0.8333, 0.8491, 0.6757], ["O", 0.7284, 0.0354, 0.6345], ["Si", 0.1667, 0.8322, 0.7446], ["O", 0.7751, 0.8661, 0.1554], ["O", 0.6463, 0.504, 0.5829], ["Si", 0.5073, 0.4518, 0.991], ["O", 0.2342, 0.8723, 0.8535], ["O", 0.8036, 0.3958, 0.0921], ["O", 0.1957, 0.8768, 0.4134], ["O", 0.1803, 0.415, 0.8559], ["Si", 0.8852, 0.7578, 0.9693], ["O", 0.4418, 0.5665, 0.503], ["O", 0.9821, 0.6847, 0.6359], ["Si", 0.4656, 0.9239, 0.086], ["O", 0.6141, 0.7151, 0.1424], ["O", 0.4228, 0.823, 0.1529], ["Si", 0.7236, 0.1243, 0.9703], ["O", 0.4011, 0.3893, 0.9349], ["O", 0.0362, 0.8699, 0.7471], ["O", 0.9399, 0.8692, 0.0167], ["Si", 0.3294, 0.3451, 0.57], ["O", 0.1708, 0.702, 0.7422], ["O", 0.0426, 0.3497, 0.5458], ["Si", 0.0322, 0.0793, 0.2605], ["N", 0.3999, 0.2275, 0.5179], ["O", 0.1364, 0.3739, 0.1469], ["N", 0.9106, 0.0195, 0.2172]]}, "run_times": ["r²SCAN and HSE06 on the channel's crystal in our DFT code (4 atoms): 11 s on 16 vCPUs (Intel Xeon).", "melt, quench and vibrations of the glass with PET-MAD, 6 runs (119 atoms): 1,652 to 2,579 s each on 4 vCPUs (AMD EPYC).", "r²SCAN relaxation of the glass in our DFT code, 6 runs (119 atoms): 101 to 241 s each on 16 vCPUs (AMD EPYC, Intel Xeon).", "levels of the glass in our DFT code, once with HSE06 and twice with dielectric-dependent PBE0, 6 runs (119 atoms): 208 to 285 s each on 16 vCPUs (AMD EPYC).", "melt and quench of the insulator on the channel with PET-MAD, 10 runs (301 atoms): 789 to 1,526 s each on 16 vCPUs (AMD EPYC, Intel Xeon).", "r²SCAN relaxation of the stack in our DFT code, 10 runs (391 atoms): 359 to 948 s each on 16 vCPUs (AMD EPYC, Intel Xeon)."]}